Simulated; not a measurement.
{"series": "Fe adatoms on faces of Ir", "what_changes": "the face", "about": "These values are gathered from the members' own records, and the series may have further members that aren't given here. A pair of members is compared in the methods that have both. The methods disagree on it if two put it in opposite orders, each by more than any stated margin, and it's otherwise too close to tell if one is within that margin. Signs are counted likewise. A percentage is null where the mean size is within the margin. Agreement between methods doesn't show that they're right.", "quantities": [{"quantity": "barrier for hopping, in the easiest direction, in eV", "methods_and_checks": ["Plane-wave PAW in the DFT code. Sites and paths were searched on a learned potential that was corrected to each member's first method, and were converged in every semilocal one, while any hybrid's values are single points. A barrier for hopping is the highest saddle on the lowest route that was found from the adatom's lowest site to a copy of it, less that site's energy. On flat faces, mostly of metals, r²SCAN+rVV10's barriers have a median error of 26% against 87 measurements, which misses our mark of 20%."], "members": [{"member": "Ir(100)", "r²SCAN+rVV10": 1.085, "PBEsol": 1.045, "RPBE": 0.924}, {"member": "Ir(110)", "note": "Its own record lists a doubt.", "PBEsol": 0.68, "r²SCAN+rVV10": 0.706, "RPBE": 0.613}, {"member": "Ir(111)", "r²SCAN+rVV10": 0.251, "PBEsol": 0.279, "RPBE": 0.236}], "agreement": {"margin": 0.02, "all methods": {"on_each_member's_sign": {"agree": 3, "disagree": 0}, "on_each_pair's_order": {"agree": 3, "disagree": 0}}, "PBEsol against r²SCAN+rVV10": {"on_each_member's_sign": {"agree": 3, "disagree": 0}, "on_each_pair's_order": {"agree": 3, "disagree": 0}, "mean_difference": -0.0127, "mean_absolute_difference_as_percent_of_the_mean_size": 4.6, "mean_absolute_difference_in_changes_between_members_as_percent_of_their_mean_size": 8.2}, "RPBE against r²SCAN+rVV10": {"on_each_member's_sign": {"agree": 3, "disagree": 0}, "on_each_pair's_order": {"agree": 3, "disagree": 0}, "mean_difference": -0.0897, "mean_absolute_difference_as_percent_of_the_mean_size": 13.2, "mean_absolute_difference_in_changes_between_members_as_percent_of_their_mean_size": 17.5}}}, {"quantity": "barrier for exchange with a surface atom, in eV", "methods_and_checks": ["Plane-wave PAW in the DFT code. Sites and paths were searched on a learned potential that was corrected to each member's first method, and were converged in every semilocal one, while any hybrid's values are single points. In an exchange the adatom takes a surface atom's place, and that atom becomes the adatom. On flat faces, mostly of metals, r²SCAN+rVV10's barriers have a median error of 26% against 87 measurements, which misses our mark of 20%."], "members": [{"member": "Ir(100)", "r²SCAN+rVV10": 1.498, "PBEsol": 1.5, "RPBE": 1.265}, {"member": "Ir(110)", "note": "Its own record lists a doubt.", "PBEsol": 1.225, "r²SCAN+rVV10": 1.167, "RPBE": 1.062}], "agreement": {"margin": 0.02, "all methods": {"on_each_member's_sign": {"agree": 2, "disagree": 0}, "on_each_pair's_order": {"agree": 1, "disagree": 0}}, "PBEsol against r²SCAN+rVV10": {"on_each_member's_sign": {"agree": 2, "disagree": 0}, "on_each_pair's_order": {"agree": 1, "disagree": 0}, "mean_difference": 0.03, "mean_absolute_difference_as_percent_of_the_mean_size": 2.3, "mean_absolute_difference_in_changes_between_members_as_percent_of_their_mean_size": 16.9}, "RPBE against r²SCAN+rVV10": {"on_each_member's_sign": {"agree": 2, "disagree": 0}, "on_each_pair's_order": {"agree": 1, "disagree": 0}, "mean_difference": -0.169, "mean_absolute_difference_as_percent_of_the_mean_size": 12.7, "mean_absolute_difference_in_changes_between_members_as_percent_of_their_mean_size": 38.7}}}, {"quantity": "adsorption energy, in eV", "methods_and_checks": ["Plane-wave PAW in the DFT code. Sites and paths were searched on a learned potential that was corrected to each member's first method, and were converged in every semilocal one, while any hybrid's values are single points. An adsorption energy is from the clean slab and the free atom, and is negative where the atom binds. Against 26 measured adsorption energies of metal atoms, nearly all on metals, r²SCAN+rVV10's median error is 26% (0.53 eV; always guessing the measured median gives 15%), and it binds too strongly in 21. That misses our mark of 10%."], "members": [{"member": "Ir(100)", "r²SCAN+rVV10": -5.511, "PBEsol": -5.842, "RPBE": -4.643}, {"member": "Ir(110)", "note": "Its own record lists a doubt.", "PBEsol": -5.849, "r²SCAN+rVV10": -5.444, "RPBE": -4.596}, {"member": "Ir(111)", "r²SCAN+rVV10": -4.515, "PBEsol": -4.895, "RPBE": -3.787}], "agreement": {"margin": 0.02, "all methods": {"on_each_member's_sign": {"agree": 3, "disagree": 0}, "on_each_pair's_order": {"agree": 2, "disagree": 0, "too_close_to_tell": 1}}, "PBEsol against r²SCAN+rVV10": {"on_each_member's_sign": {"agree": 3, "disagree": 0}, "on_each_pair's_order": {"agree": 2, "disagree": 0, "too_close_to_tell": 1}, "mean_difference": -0.372, "mean_absolute_difference_as_percent_of_the_mean_size": 7.2, "mean_absolute_difference_in_changes_between_members_as_percent_of_their_mean_size": 7.4}, "RPBE against r²SCAN+rVV10": {"on_each_member's_sign": {"agree": 3, "disagree": 0}, "on_each_pair's_order": {"agree": 3, "disagree": 0}, "mean_difference": 0.815, "mean_absolute_difference_as_percent_of_the_mean_size": 15.8, "mean_absolute_difference_in_changes_between_members_as_percent_of_their_mean_size": 14.1}}}]}